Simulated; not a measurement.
{"formula": "RhAu2Zn6", "space_group": "C2/m", "property": "Mössbauer parameters", "of": {"nucleus": "197Au"}, "method": {"name": "r²SCAN", "program": "dft", "known_error": "Those of linear gold(I) were 11 to 38% too small, and those of square-planar gold(III) up to 1.9 mm/s off, most of all where the measured one is near zero."}, "notes": ["Spin–orbit coupling is left out, which can move the gradients at and beside Au. In our tests it moved some heavy elements' by next to nothing, and Bi's in Bi₂Se₃ by over half."], "structure": {"cell": {"a": 9.022, "b": 3.819, "c": 8.232, "beta": 112.97}, "sites": [["Rh", "2a", 0, 0, 0], ["Au", "4i", 0.3268, 0, 0.4231], ["Zn", "4i", 0, 0, 0.672], ["Zn", "4i", 0.3315, 0, 0.099], ["Zn", "4i", 0.3464, 0, 0.7886]], "relaxed_in": "r²SCAN", "starting_structure": "a calculated one from the Alexandria database"}, "values": {"sites": {"Au": {"isomer_shift_mm_per_s": null, "quadrupole_splitting_mm_per_s": -0.96, "Vzz_1e21_V_per_m2": -8.98, "asymmetry": 0.25, "Vzz_axis": "at 80° to its shortest bond (to Zn)"}}}, "ground_state": {"method": "r²SCAN", "program": "dft", "energy_above_hull_meV_per_atom": 6, "magnetic_order": "none"}, "notes_on_the_results": {"notes": ["The parameters are for atoms at rest. Velocities are for the γ ray of 77.3 keV. The splitting has the sign of eQVzz, for the ground level's tabulated quadrupole moment Q of +547 mb (Stone, IAEA, INDC(NDS)-0833, 2021).", "At Au the isomer shift comes out as +1.88 mm/s.", "By Löwdin's projections in the DFT code, Au's d orbitals hold 9.77 electrons, and dxy + dx²−y² − (dxz + dyz)/2 − dz² is 0.00, with z along the axis of Vzz. These counts move charge from anions to cations, so they compare only between sites with like neighbours, and to about 0.03 electron. A positive imbalance makes Vzz more positive, but uneven p orbitals, which aren't counted, often outweigh it.", "The isomer shift is against a source in Pt, from the density at the nucleus by a straight line that is fitted to the measured shifts of 12 sites. It misses those by nearly a fifth of their range, so the shift isn't given as a value."]}, "run_times": {"this_property": ["r²SCAN single point with electric field gradients (9 atoms, 3,267 k-points): 35 s on 16 vCPUs (Intel Xeon).", "r²SCAN single point with electric field gradients on a coarser k-mesh as a check (9 atoms, 1,512 k-points): 2.1 min on 4 vCPUs (Intel Xeon).", "r²SCAN single point (9 atoms, 800 k-points): 19 s on 16 vCPUs (AMD EPYC).", "Together these used 23 vCPU-minutes."]}}